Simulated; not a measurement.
{"material": "amorphous Ge₃₈Sb₂₅Se₃₇", "nominal_atomic_percent": {"Ge": 38.0, "Sb": 25.0, "Se": 37.0}, "how_its_cells_were_made": "A learned potential (a NEP) cooled 6 melts of about 100 atoms (starting temperature 1200 K) at 0.7 K/ps, under 0.3 GPa, and another, PET-MAD, annealed them. VASP, in r²SCAN+rVV10 without spin, then relaxed each glass's atoms and volume at 0 K. The melts were cooled under a load, which was chosen to bring six trial glasses near their measured densities. So fast a quench leaves more disorder than a real glass has, and the composition may really crystallise or unmix.", "cell": "Number 5 of 6. One cell's values scatter about the glass's.", "atoms_in_the_cell": {"Ge": 37, "Sb": 24, "Se": 36}, "structure": {"method": "A learned potential's quench, last relaxed in r²SCAN+rVV10 by our DFT code.", "cubic_cell_side_angstrom": 13.881, "positions_angstrom": {"Ge": [[4.17, 3.45, 4.08], [8.51, 0.16, 2.23], [5.79, 11.47, 9.52], [10.46, 9.1, 5.38], [10.88, 13.03, 5.77], [1.19, 8.34, 5.44], [5.04, 1.33, 7.09], [11.03, 4.71, 9.96], [3.46, 7.25, 3.11], [12.51, 0.54, 2.13], [4.89, 4.78, 13.36], [1.82, 1.28, 8.51], [3.11, 4.3, 1.28], [8.0, 8.92, 5.46], [7.28, 12.34, 12.66], [2.43, 9.43, 9.87], [13.28, 10.32, 2.92], [7.78, 4.37, 11.25], [11.81, 1.14, 9.53], [0.4, 11.74, 4.7], [7.91, 7.73, 3.33], [0.63, 12.68, 10.81], [4.36, 5.45, 11.01], [12.06, 4.93, 12.18], [10.44, 0.99, 7.36], [11.4, 10.8, 6.85], [2.48, 5.28, 4.43], [8.99, 4.89, 0.5], [5.83, 6.57, 2.71], [12.91, 13.82, 4.52], [9.09, 12.46, 4.16], [10.86, 8.56, 11.3], [4.21, 12.66, 11.09], [8.01, 0.54, 7.61], [1.22, 5.66, 10.32], [4.35, 1.26, 2.71], [7.65, 11.99, 7.87]], "Sb": [[11.29, 3.2, 6.11], [10.03, 2.88, 3.51], [11.88, 6.84, 5.36], [6.88, 11.36, 5.35], [4.65, 8.96, 13.42], [9.59, 10.42, 8.86], [9.23, 8.71, 1.18], [12.45, 7.42, 13.18], [8.2, 4.94, 6.75], [10.58, 10.43, 3.1], [10.77, 12.31, 10.85], [0.63, 13.42, 0.61], [6.49, 7.27, 6.85], [0.52, 3.71, 12.03], [9.45, 5.64, 4.27], [3.07, 12.2, 4.45], [0.23, 10.4, 7.03], [13.69, 7.66, 3.19], [13.53, 7.11, 8.74], [5.55, 10.35, 1.98], [12.34, 3.26, 1.81], [0.07, 2.13, 5.76], [7.85, 7.92, 9.31], [10.15, 6.56, 8.22]], "Se": [[3.61, 11.98, 1.86], [13.08, 0.15, 12.37], [0.39, 4.02, 3.91], [2.2, 0.66, 3.77], [6.92, 10.35, 11.45], [7.72, 11.66, 1.08], [1.06, 5.11, 0.25], [2.82, 7.29, 11.38], [9.28, 3.01, 10.04], [10.75, 3.27, 13.45], [6.34, 4.38, 3.4], [6.79, 0.89, 5.52], [4.53, 9.75, 8.53], [10.62, 13.42, 1.1], [6.34, 5.4, 9.61], [6.24, 6.73, 0.3], [13.67, 13.61, 8.5], [3.21, 2.0, 0.64], [12.83, 3.4, 8.98], [5.33, 13.63, 12.93], [3.47, 8.98, 4.79], [2.9, 10.82, 11.99], [10.82, 6.58, 1.37], [6.57, 3.12, 12.85], [3.03, 4.25, 9.48], [13.33, 8.84, 10.69], [10.65, 10.56, 12.71], [8.96, 6.15, 12.22], [8.82, 13.82, 11.64], [2.63, 8.15, 1.09], [1.82, 6.3, 6.59], [4.18, 3.43, 6.51], [13.83, 10.86, 0.71], [3.4, 13.52, 7.4], [6.33, 1.45, 9.09], [2.54, 0.5, 10.94]]}}, "density": {"method": "The volume that VASP's r²SCAN+rVV10 gave after the learned potential's quench.", "known_error": "It was about 4% under the measured density in 32 chalcogenide glasses and films.", "g_per_cm3": 5.25}, "thermal_conductivity": {"method": "Calculated by the harmonic theory of Allen and Feldman, in r²SCAN+rVV10 without spin, by our plane-wave PAW DFT code. That relaxed the cell's atoms again at its volume, to 0.003 eV/Å, and found its force constants by perturbation theory, at 300 eV and Γ. They were interpolated to 4×4×4 wavevectors. The long-ranged forces of the Born charges are left out in this cell, and the levels there are smeared by 0.05 eV. A mode's diffusivity sums its couplings to the others by the heat flux, and we gave that sum's delta function a Gaussian's standard deviation of 0.42 meV, which is four spacings of the lower half of the modes. The modes have Bose–Einstein statistics, and the structure is frozen at every temperature. Anharmonicity, the long free paths of sound waves, any electrons' heat and a film's interfaces are left out.", "known_error": "It usually reads low, and it failed its check on changes. For about 35 chalcogenide glasses and films at room temperature, it gave a median of about 0.75 of the measured value, and 0.6 to 1.15 for eight in ten. Most bulk selenides read about 0.7, as did Ge₂Sb₂Te₅, the best-measured film, while one laboratory's films and two Te-rich glasses mostly read high. It followed the changes among bulk Ge–Ga–Se glasses, but among like tellurides it did worse than assuming none. Other temperatures are unchecked, and many such glasses soften or crystallise below 600 K.", "at_300_k_w_per_m_k": 0.176, "along_x_y_and_z_at_300_k_w_per_m_k": [0.194, 0.169, 0.166], "by_temperature_w_per_m_k": {"100 K": 0.16, "150 K": 0.169, "200 K": 0.173, "250 K": 0.175, "300 K": 0.176, "400 K": 0.177, "500 K": 0.178, "600 K": 0.178}, "notes_on_the_results": {"cautions": ["Its response to a field was very uneven, or off by over 10% by the program's estimate, so it was run again without the field."]}}, "run_times": ["r²SCAN+rVV10 relaxation, perturbation theory with a field and Allen–Feldman sums in our DFT code (97 atoms): 919 s on 16 vCPUs (AMD EPYC).", "r²SCAN+rVV10 relaxation, perturbation theory and Allen–Feldman sums in our DFT code (97 atoms): 855 s on 16 vCPUs (AMD EPYC)."]}